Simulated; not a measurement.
{"formula": "Li3YS3", "space_group": "R-3", "property": "relaxed structure and formation energy", "method": {"name": "r²SCAN", "program": "dft", "known_error": "On compounds other than oxides and halides in our tests, it missed measured formation enthalpies by 0.06 eV per atom and volumes by 1.6% on average. Its competing phases and elements may have used any of our builds. Put on one zero, their energies agreed within 0.13 meV per atom in nine of ten, but about one magnetic run in fifty ended in another state."}, "notes": ["A learned potential took the relaxation's first steps, and DFT finished it. No distortion of lower symmetry was looked for, except any that an order of spins or orbitals brings, so the crystal may be unstable against one.", "The hull is built from a list of measured and predicted phases of these elements, in the same method. Most of those were relaxed by a learned potential and then loosely by DFT, which in a few left the potential's cell as it was.", "In our tests the cohesive energies of 22 transition metals missed by 0.4 eV per atom on average, and a compound carries its elements' errors in proportion.", "The formation energy is relative to bcc Li, hcp Y (ferromagnetic in r²SCAN, unlike the real metal; the moments lower that metal by about 40 meV per Y atom) and orthorhombic S₈.", "Our list of phases has no other structure of this formula, so none was compared.", "The gap in r²SCAN is typically 20 to 30% too narrow, by our tests."], "structure": {"cell": {"a": 6.966, "c": 19.305}, "sites": [["Li", "18f", 0.0102, 0.3044, 0.1215], ["Y", "6c", 0, 0, 0.3336], ["S", "18f", 0.0042, 0.3658, 0.9164]], "relaxed_in": "r²SCAN", "before_relaxation": {"source": "a calculated one from the Alexandria database", "space_group": "R-3", "cell": {"a": 7.005, "c": 19.337}, "sites": [["Li", "18f", 0.0098, 0.3041, 0.1209], ["Y", "6c", 0, 0, 0.3336], ["S", "18f", 0.0043, 0.3663, 0.9164]]}}, "values": {"formation_energy_eV_per_atom": -1.84, "energy_above_hull_meV_per_atom": 20, "cohesive_energy_eV_per_atom": 4.37, "band_gap_eV": 3.39, "gap_is_direct": false, "least_direct_gap_eV": 3.71, "density_g_per_cm3": 2.53, "volume_Å3_per_atom": 19.32, "magnetic_order": "none", "dimensions_of_bonding": 3, "is_polar": false, "nearest_neighbours_Å": {"Li–S": 2.42, "Y–S": 2.73}, "neighbours": {"Li": "4 S at 2.42 to 2.49 Å [LiS₄ tetrahedron, angles 101 to 127°]", "Y": "6 S (3 at 2.73 and 3 at 2.76 Å) [YS₆ octahedron, angles 86 to 97°]", "S": "4 Li at 2.42 to 2.49 Å and 2 Y at 2.73 and 2.76 Å"}, "shortest_distances_of_other_pairs_Å": {"Li–Li": 2.84, "Li–Y": 3.35}, "lowest_mixture_of_other_formulas": [{"formula": "LiYS2", "space_group": "R-3m", "share_of_atoms": 0.571, "formation_energy_eV_per_atom": -2.123, "structure_is_from": "the Materials Project"}, {"formula": "Li2S", "space_group": "Fm-3m", "share_of_atoms": 0.429, "formation_energy_eV_per_atom": -1.511, "structure_is_from": "the Materials Project"}], "energy_above_that_mixture_meV_per_atom": 20}, "notes_on_the_results": {"notes": ["Through its 4 S, Li shares edges with 3 Li and 2 Y, and corners with 6 Li (Li–S–Li 95 to 122°) and 4 Y. Through its 6 S, Y shares edges with 6 Li and 3 Y, and corners with 12 Li.", "The relaxed crystal is itself among the listed phases, one from Alexandria.", "No moments survive from a start with parallel spins.", "The band gap is indirect, from Γ to the zone-boundary point k = (0.5, 0, 0.5). The least direct gap lies at a point near k = (0, 0.44, 0.06). Here k is in the reciprocal axes of the conventional cell."]}, "run_times": {"relaxation_and_ground_state": ["The learned potential PET-MAD, first guess at the structure, which DFT may not use (14 atoms): 14 s on 4 vCPUs (Intel Xeon).", "r²SCAN single point, 2 runs (14 atoms): 4 s (50 k-points, spin-polarised) and 7 s (162 k-points) on 4 vCPUs.", "r²SCAN relaxation (14 atoms, 50 k-points, 5 steps): 10 s on 4 vCPUs (Intel Xeon 6975P-C).", "r²SCAN single point with band energies, 2 runs (14 atoms, 50 k-points): 7 s (bands at 41 k-points) and 7 s (bands at 25 k-points) on 4 vCPUs.", "Together these used 3.3 vCPU-minutes."]}}